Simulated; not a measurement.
{"formula": "Sr2Pd3GaSi4", "space_group": "P-4m2", "property": "orbital make-up of the electronic states", "method": {"name": "r²SCAN, with Löwdin's projections of the states", "program": "our DFT code", "known_error": "In our tests on 61 crystals, our DFT code and VASP agreed within 0.05 eV on a centre and 1 point on a share nine times in ten, but another choice of orbitals often changes a share by 10 to 60% of itself, and typically moves a centre by 0.1 eV, or by 0.3 for an early metal's d and 0.7 for a metal's p."}, "notes": ["Our DFT code projects the states on free atoms' orbitals, made orthogonal by Löwdin's method, and our own script averages over energy, so counts and shares are approximate.", "A shell's centre is the mean energy of the middle 80% of its filled states, over all its element's atoms, and its marks are the means around their 10% and 90% points. Its count includes its share of the bonds, so a formally empty shell has one too.", "Energies are from the Fermi level, and states are counted down to −12 eV, or −17 for Ga 4s, Ga 4p and Si 3p. A shell may have gaps between its marks, so its centre is a mean and needn't be a level. Weight in a distant band can pull a mark far out, and the centre too.", "Densities of states are of both spins, and are converged to about 5%, except beside narrow peaks and in dips. Those at the Fermi level are averaged over about 0.1 eV, so beside a steep edge they take in its tail.", "The rest of the states lies in shells that aren't named, such as most elements' outer s, or in no orbital, as between the atoms. Most metals' empty p shells aren't projected on, so their neighbours' counts and shares take in part of that weight.", "The empty d shell of Sr is projected on for the shares, and not for the counts.", "The d shell of Sr is wide enough to take in part of the neighbours' states, so its weight at the Fermi level can be too high."], "values": {"filled_shells": {"Pd 4d": {"electrons_per_atom": 9.3, "centre_eV": -3.9, "lower_mark_eV": -5.6, "upper_mark_eV": -2.0}, "Ga 4s": {"electrons_per_atom": 1.1, "centre_eV": -7.19, "lower_mark_eV": -10.2, "upper_mark_eV": -2.2}, "Ga 4p": {"electrons_per_atom": 2.3, "centre_eV": -4.1, "lower_mark_eV": -8.6, "upper_mark_eV": -1.0}, "Si 3p": {"electrons_per_atom": 3.0, "centre_eV": -3.14, "lower_mark_eV": -6.5, "upper_mark_eV": -0.5}}, "states_at_the_fermi_level_per_eV_per_atom": 0.35, "mean_states_per_eV_per_atom_in_ranges_from_the_fermi_level": {"−1.5 to 0 eV": 0.46, "−0.3 to 0 eV": 0.37, "0 to 0.3 eV": 0.32, "0 to 1.5 eV": 0.31}, "shares_at_the_fermi_level_percent": {"Si 3p": 45, "Sr 4d": 19, "Pd 4d": 18, "Ga 4p": 4, "Ga 4s": 2, "the rest": 13}, "states_at_the_fermi_level_per_eV_per_atom_of_its_element": {"Sr 4d": 0.33, "Pd 4d": 0.2, "Ga 4s": 0.053, "Ga 4p": 0.14, "Si 3p": 0.39}}, "structure": {"cell": {"a": 4.238, "c": 10.369}, "sites": [["Sr", "2g", 0, 0.5, 0.2533], ["Pd", "1a", 0, 0, 0], ["Pd", "2g", 0, 0.5, 0.6208], ["Ga", "1b", 0.5, 0.5, 0], ["Si", "1c", 0.5, 0.5, 0.5], ["Si", "1d", 0, 0, 0.5], ["Si", "2g", 0, 0.5, 0.8622]], "relaxed_in": "r²SCAN", "starting_structure": "a calculated one from the Alexandria database"}, "ground_state": {"method": "r²SCAN", "program": "our DFT code", "energy_above_hull_meV_per_atom": 20, "magnetic_order": "none"}, "notes_on_the_results": {"notes": ["Within 1.5 eV of the Fermi level the density of states, per eV and atom and averaged over about 0.1 eV, is highest (0.59) at −0.80 eV. Within 1.5 eV of the Fermi level it is lowest (0.24) at the upper end of that range."]}, "run_times": {"this_property": ["Our DFT code, r²SCAN single point with density of states, 2 runs (10 atoms, 324 k-points, 1,792-point k-mesh for the density of states): 23 to 28 s each on 16 vCPUs (AMD EPYC).", "Of these, the runs added for the analysis of the shells (methods run: r²SCAN) used 6.1 vCPU-minutes.", "Of these, the runs added for the analysis of the Fermi level (methods run: r²SCAN) used 7.5 vCPU-minutes.", "A calculation may also rest on runs that weren't added for it."]}}